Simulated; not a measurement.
{"formula": "Rb3Sb", "space_group": "P6_3/mmc", "property": "infrared spectrum", "method": {"name": "r²SCAN+rVV10, from the harmonic vibrations at Γ and the Born charges, with the response to a field in r²SCAN", "program": "dft", "known_error": "In our tests of r²SCAN on 200 measured infrared and Raman lines of 41 crystals, half of the frequencies were within 1.6% and nine in ten within 7%, soft ones worst, but no intensity was compared with a measurement."}, "notes": ["Only a few kinds of bond are examined in naming a mode's motion, so it may also stretch others.", "The lines are at their harmonic, transverse frequencies. Stability away from Γ wasn't calculated. Intensities are areas, averaged over directions and for a mole of the formula as it's written. A relative one has the largest as 100, and is null where symmetry forbids the line. Brackets give the direction of the field that is absorbed. Only the main shares of the kinetic energy are given.", "The values leave out spin–orbit coupling."], "caution": "Some of these results are doubtful; see the notes after them.", "structure": {"cell": {"a": 6.306, "c": 11.124}, "sites": [["Rb", "2b", 0, 0, 0.25], ["Rb", "4f", "1/3", "2/3", 0.5837], ["Sb", "2c", "1/3", "2/3", 0.25]], "relaxed_in": "r²SCAN+rVV10", "starting_structure": "a calculated one from the Materials Project"}, "values": {"infrared_active_lines": 4, "strongest_line_cm-1": 97, "its_intensity_km_per_mol": 82.8, "total_intensity_km_per_mol": 254, "highest_polar_longitudinal_frequency_cm-1": 109, "lines": [{"frequency_cm-1": 28, "symmetry": "A2u (∥ c)", "relative_intensity": 23, "raman_active": false, "kinetic_energy": "Rb 85%, Sb 15%"}, {"frequency_cm-1": 30, "symmetry": "E2g", "relative_intensity": null, "raman_active": true, "kinetic_energy": "Sb 53%, Rb 47%"}, {"frequency_cm-1": 34, "symmetry": "B1g", "relative_intensity": null, "raman_active": false, "kinetic_energy": "Rb 95%"}, {"frequency_cm-1": 39, "symmetry": "E2u", "relative_intensity": null, "raman_active": false, "kinetic_energy": "Rb 100%"}, {"frequency_cm-1": 56, "symmetry": "E1g", "relative_intensity": null, "raman_active": true, "kinetic_energy": "Rb 100%"}, {"frequency_cm-1": 60, "symmetry": "E1u (⊥ c)", "relative_intensity": 91, "raman_active": false, "kinetic_energy": "Rb 65%, Sb 35%", "motion": "stretches Rb–Sb"}, {"frequency_cm-1": 60, "symmetry": "B1g", "relative_intensity": null, "raman_active": false, "kinetic_energy": "Rb 92%"}, {"frequency_cm-1": 64, "symmetry": "E2g", "relative_intensity": null, "raman_active": true, "kinetic_energy": "Rb 87%", "motion": "stretches Rb–Sb"}, {"frequency_cm-1": 81, "symmetry": "A2u (∥ c)", "relative_intensity": 93, "raman_active": false, "kinetic_energy": "Sb 52%, Rb 48%", "motion": "stretches Rb–Sb"}, {"frequency_cm-1": 82, "symmetry": "B1g", "relative_intensity": null, "raman_active": false, "kinetic_energy": "Sb 87%", "motion": "stretches Rb–Sb"}, {"frequency_cm-1": 87, "symmetry": "A1g", "relative_intensity": null, "raman_active": true, "kinetic_energy": "Rb 100%"}, {"frequency_cm-1": 90, "symmetry": "B2u", "relative_intensity": null, "raman_active": false, "kinetic_energy": "Rb 100%"}, {"frequency_cm-1": 97, "symmetry": "E1u (⊥ c)", "relative_intensity": 100, "raman_active": false, "kinetic_energy": "Rb 67%, Sb 33%", "motion": "stretches Rb–Sb"}, {"frequency_cm-1": 98, "symmetry": "E2g", "relative_intensity": null, "raman_active": true, "kinetic_energy": "Rb 66%, Sb 34%", "motion": "stretches Rb–Sb"}]}, "ground_state": {"method": "r²SCAN+rVV10", "program": "dft", "energy_above_hull_meV_per_atom": 0, "magnetic_order": "none"}, "notes_on_the_results": {"notes": ["By symmetry, the optical modes are A1g + E1g + 3E2g, seen in Raman spectra alone; 2A2u + 2E1u, seen in infrared spectra alone; and 3B1g + B2u + E2u, seen in neither.", "The second strongest line, at 81 cm⁻¹, is 93% as strong as the strongest, so a small error could make them change places.", "The Born charges, as means over directions and each element's atoms, are 0.89 for Rb and −2.68 for Sb.", "The remaining notes are on the crystal's structure and ground state.", "In r²SCAN+rVV10, a gap as narrow as this crystal's is often half the real one, or less."]}, "run_times": {"this_property": ["r²SCAN+rVV10 finite-difference Γ-point phonons with their ground state, 2 runs (8 atoms): 46 s (144 k-points) and 2.3 min (600 k-points) on 16 vCPUs (AMD EPYC).", "r²SCAN DFPT permittivity and Born charges with their ground state (8 atoms, 144 k-points, further k-points of its own for the field's response): 53 s on 16 vCPUs (AMD EPYC).", "Together these used 63 vCPU-minutes."]}}